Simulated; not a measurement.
{"formula": "CsMnTiS3", "space_group": "P-1", "property": "electric field gradients and quadrupole couplings", "method": {"name": "r²SCAN", "program": "dft", "known_error": "In our tests on 74 crystals, none a known magnet or with a U, 83 quadrupole couplings lay typically 10% from the measured ones, but small ones can be far off, and in four salts with nearly degenerate d orbitals Fe's Mössbauer splittings were mostly 1.6 to 3 times too large."}, "notes": ["The gradients are for atoms at rest. Vzz is the tensor's principal value of largest size. A coupling is the size of eQVzz/h, for the isotope's tabulated quadrupole moment Q (Stone, IAEA, INDC(NDS)-0833, 2021). A site's number counts its element's sites in the structure's order.", "The gradients are those of the magnetic state, whose order, uneven filling of the orbitals or slight distortion can give a site a gradient or an asymmetry that the structure's symmetry forbids. Where it makes a site's atoms differ, the largest is given. An NQR line leaves out the hyperfine field of that order, which would split it.", "The remaining notes are on the crystal's structure and ground state.", "r²SCAN can choose the wrong magnetic order, or give one to a crystal that really has none."], "caution": "Some of these results are doubtful; see the notes after them.", "structure": {"cell": {"a": 7.491, "b": 8.011, "c": 10.583, "alpha": 85.6, "beta": 69.33, "gamma": 76.79}, "sites": [["Cs", "2i", 0.2456, 0.517, 0.2494], ["Cs", "2i", 0.2537, 0.4831, 0.749], ["Mn", "2i", 0.1117, 0.0666, 0.2548], ["Mn", "2i", 0.3888, 0.9283, 0.7602], ["Ti", "1a", 0, 0, 0], ["Ti", "1d", 0.5, 0, 0], ["Ti", "2i", 0.2539, 0.0027, 0.4892], ["S", "2i", 0.037, 0.7874, 0.5421], ["S", "2i", 0.0988, 0.1047, 0.7499], ["S", "2i", 0.1749, 0.2091, 0.0481], ["S", "2i", 0.3241, 0.7815, 0.9598], ["S", "2i", 0.4062, 0.8888, 0.2487], ["S", "2i", 0.4673, 0.2093, 0.4503]], "relaxed_in": "r²SCAN", "starting_structure": "a calculated one from the Alexandria database"}, "values": {"sites": {"Cs1": {"Vzz_1e21_V_per_m2": 10.4, "asymmetry": 0.58, "isotope": "133Cs", "quadrupole_coupling_size_MHz": 0.86, "highest_NQR_line_MHz": 0.178}, "Cs2": {"Vzz_1e21_V_per_m2": 9.35, "asymmetry": 0.8, "isotope": "133Cs", "quadrupole_coupling_size_MHz": 0.775, "highest_NQR_line_MHz": 0.155}, "Mn1": {"Vzz_1e21_V_per_m2": 2.56, "asymmetry": 0.91, "Vzz_axis": "at 76° to its shortest bond (to S)", "isotope": "55Mn", "quadrupole_coupling_size_MHz": 20.4, "highest_NQR_line_MHz": 5.48}, "Mn2": {"Vzz_1e21_V_per_m2": -3.32, "asymmetry": 0.56, "Vzz_axis": "towards a neighbouring S", "isotope": "55Mn", "quadrupole_coupling_size_MHz": 26.5, "highest_NQR_line_MHz": 7.54}, "Ti1": {"Vzz_1e21_V_per_m2": 5.5, "asymmetry": 0.33, "isotope": "49Ti", "quadrupole_coupling_size_MHz": 32.9, "highest_NQR_line_MHz": 6.96}, "Ti2": {"Vzz_1e21_V_per_m2": 4.9, "asymmetry": 0.49, "isotope": "49Ti", "quadrupole_coupling_size_MHz": 29.3, "highest_NQR_line_MHz": 6.12}, "Ti3": {"Vzz_1e21_V_per_m2": 3.52, "asymmetry": 0.33, "isotope": "49Ti", "quadrupole_coupling_size_MHz": 21.0, "highest_NQR_line_MHz": 4.46}, "S1": {"Vzz_1e21_V_per_m2": 0.98, "asymmetry": 0.28, "isotope": "33S", "quadrupole_coupling_size_MHz": 1.65, "highest_NQR_line_MHz": 0.835}, "S2": {"Vzz_1e21_V_per_m2": 3.48, "asymmetry": 0.7, "isotope": "33S", "quadrupole_coupling_size_MHz": 5.85, "highest_NQR_line_MHz": 3.16}, "S3": {"Vzz_1e21_V_per_m2": -0.89, "asymmetry": 0.74, "isotope": "33S", "quadrupole_coupling_size_MHz": 1.5, "highest_NQR_line_MHz": 0.815}, "S4": {"Vzz_1e21_V_per_m2": -1.62, "asymmetry": 0.8, "isotope": "33S", "quadrupole_coupling_size_MHz": 2.71, "highest_NQR_line_MHz": 1.5}, "S5": {"Vzz_1e21_V_per_m2": 2.99, "asymmetry": 0.49, "isotope": "33S", "quadrupole_coupling_size_MHz": 5.03, "highest_NQR_line_MHz": 2.61}, "S6": {"Vzz_1e21_V_per_m2": -0.9, "asymmetry": 0.85, "isotope": "33S", "quadrupole_coupling_size_MHz": 1.51, "highest_NQR_line_MHz": 0.843}}}, "ground_state": {"method": "r²SCAN", "program": "dft", "energy_above_hull_meV_per_atom": 61, "magnetic_order": "ferrimagnetic", "kind_of_order_is_decided_in_this_method": false}, "notes_on_the_results": {"notes": ["By Löwdin's projections, Mn1's d orbitals hold 5.50 electrons, and dxy + dx²−y² − (dxz + dyz)/2 − dz² is +0.08, with z along the axis of Vzz; Mn2's d orbitals hold 5.50 electrons, and dxy + dx²−y² − (dxz + dyz)/2 − dz² is −0.06, with z along the axis of Vzz. These counts move charge from anions to cations, so they compare only between sites with like neighbours, and to about 0.03 electron. A positive imbalance makes Vzz more positive, but uneven p orbitals, which aren't counted, often outweigh it.", "Where the asymmetry is near 1, Vzz's sign and axis say little.", "The remaining notes are on the crystal's structure and ground state.", "The crystal's relaxation began in space group Cmcm with 12 atoms in the primitive cell, and didn't keep that symmetry.", "The magnetic order is undecided, since the runs disagree on how the lowest states rank.", "Against the structure on which the magnetic orders were first compared, the lowest one's relaxation strains the crystal by up to 1.0% and shifts atoms by up to 0.11 Å.", "Without a U, the gap in r²SCAN of a compound with moments on an open d shell can be several times too narrow."]}, "run_times": {"this_property": ["r²SCAN single point with electric field gradients (24 atoms, 160 k-points, spin-polarised): 72 s on 16 vCPUs (AMD EPYC).", "r²SCAN single point (24 atoms, 160 k-points, spin-polarised): 94 s on 16 vCPUs (AMD EPYC).", "Together these used 44 vCPU-minutes."]}}